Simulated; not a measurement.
{"formula": "Pd", "space_group": "Fm-3m", "property": "relaxed structure and ground state", "method": {"name": "r²SCAN+D4", "program": "dft", "in_general": "The crystal is relaxed with density functional theory in a plane-wave PAW code, using r²SCAN+D4, with spin. That is r²SCAN, a meta-GGA functional, with the D4 correction for dispersion forces. DFT starts from a learned potential's guess (PET-MAD or PET-OMat) where that lies near the starting structure, and from the starting structure too where the guess goes far. A few collinear magnetic orders are tried wherever a moment survives, and the relaxation keeps the starting symmetry unless such an order lowers it. All this is at 0 K, for perfectly ordered crystals, without zero-point energy, spin–orbit coupling or a Hubbard U. D4 adds an attraction between pairs of atoms, whose strength goes by their elements, their numbers of neighbours and their estimated charges, and a term for triples. For many elements the pairs' strength can change abruptly with the number of neighbours, which put steps of up to 40 meV per atom in the energies of their measured crystals as we scaled the cells. Such steps turned up with Be, Na, Mg, K, Ca, Cr, Mn, Fe, Co, Ni, Rb, Sr, Tc, Ru, Pd, In, Sn, Cs, Ba, Eu, Re, Os, Tl and Pb, though seldom with some of them. Smaller ones, of up to about 7 meV per atom, also turned up with some of the other elements, most often Mo and W."}, "notes": ["The dispersion term of r²SCAN+D4 can change abruptly with an atom's number of neighbours. As we scaled measured crystals' cells, this put steps of up to 23 meV per atom in the energies of some with Pd. We didn't check this crystal or its elements' references for such a step. One could make its cell and energy wrong."], "caution": "Some of these results are doubtful; see the notes after them.", "structure": {"cell": {"a": 3.902}, "sites": [["Pd", "4a", 0, 0, 0]], "relaxed_in": "r²SCAN+D4", "starting_structure": "a measured one from the Crystallography Open Database", "before_relaxation": {"space_group": "Fm-3m", "cell": {"a": 3.893}, "sites": [["Pd", "4a", 0, 0, 0]]}}, "values": {"volume_Å3_per_atom": 14.85, "density_g_per_cm3": 11.9, "formation_energy_eV_per_atom": 0.0, "band_gap_eV": 0.0, "magnetic_order": "ferromagnetic", "net_spin_moment_μB_per_formula_unit": 0.41, "largest_atomic_spin_moment_μB": 0.44}, "measured": ["Measured at an unlisted temperature: a = 3.890 Å (Wyckoff, Crystal Structures, volume 1, 1963; COD 9008478). The relaxed volume is 0.9% larger.", "The calculation began from the structure of COD 9009820 (Ellner, Journal of the Less Common Metals, 1981, doi:10.1016/0022-5088(81)90140-5)."], "notes_on_the_results": {"notes": ["Relaxed Pd: space group Fm-3m, 1 atom in the primitive cell, 14.85 Å³ per atom, 11.90 g/cm³", "Neighbours: Pd has 12 Pd at 2.76 Å [cuboctahedron].", "Formation energy: 0.000 eV per atom, from fcc Pd (space group Fm-3m, ferromagnetic in r²SCAN+D4, unlike the real metal; the moments lower it by about 10 meV per atom).", "Magnetism: ferromagnetic, with a net moment of 0.41 μB per formula unit (μ₀M = 0.325 T). The moments within atomic spheres, whose radii are about 0.4 of each atom's shortest bond and so grow with it, are Pd 0.44 μB. DFT often gives a metal weak moments that the real one lacks, so these may not be real.", "This is the lowest state found from seven collinear starts. On the structure relaxed from parallel spins, rougher runs with fewer k-points give the states these energies in meV per Pd: parallel, 0; no moments, +10.7. With each relaxed and with the full k-points, the best other state lies 11.2 meV per Pd higher.", "Band gap (r²SCAN+D4): none, so it is a metal. The density of states at the Fermi level, averaged over about 0.1 eV, is 1.37 per eV per atom. Its spin polarisation is 78%, in favour of the minority spin."]}, "run_times": {"this_calculation": ["r²SCAN+D4 single point, 9 runs: from 1 s (1 atom, 8×8×8 k-mesh, spin-polarised) to 20 s (4 atoms, 1,024 k-points, spin-polarised, light settings) on 4 vCPUs, summing to 69 s.", "r²SCAN+D4 relaxation, 3 runs (1 atom): from 10 s (24×24×24 k-mesh, 6 steps) to 17 s (18×18×18 k-mesh, spin-polarised, 4 steps) on 4 vCPUs, summing to 42 s.", "r²SCAN+D4 single point with band energies (1 atom, 24×24×24 k-mesh, bands at 413 k-points, spin-polarised): 10 s on 4 vCPUs (AMD EPYC).", "Together these used 8.1 vCPU-minutes."]}}